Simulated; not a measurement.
{"formula": "InTiVF6", "space_group": "C2/c", "property": "band gap and magnetic moments under pressure", "method": {"name": "r²SCAN+U (U = 1.4 eV on Ti and 1 eV on V), from cells of slightly less and more volume with the shape and atoms relaxed, at 0 K", "program": "dft", "known_error": "In our tests of r²SCAN on nine mostly stiff crystals without moments, the gap's dE/d ln V was on average 1.0 eV from the measured one and its dE/dP 7 meV per GPa, though a soft crystal's error per GPa can be many times that, and those tests say nothing of a magnet's slopes."}, "notes": ["The remaining notes are on the crystal's structure and ground state.", "The crystal's structure is within 0.1 Å of space group P-31c.", "In our tests on five chlorides and bromides, the gap in r²SCAN with a U was up to 1.5 eV too narrow. We have tested no fluoride, whose gap may be several eV too narrow.", "r²SCAN+U can choose the wrong magnetic order, or give one to a crystal that really has none.", "With a U, an order of the d orbitals can distort a crystal far more than it really does."], "caution": "Some of these results are doubtful; see the notes after them.", "values": {"gap_slope_with_pressure_meV_per_GPa": -12.7, "gap_slope_with_log_volume_eV": 0.41, "least_direct_gap_slope_with_log_volume_eV": 0.48, "log_moment_slope_with_log_volume": 0.01, "hydrostatic_bulk_modulus_GPa": 32.1}, "structure": {"cell": {"a": 5.479, "b": 9.568, "c": 11.656, "beta": 90.37}, "sites": [["In", "4a", 0, 0, 0], ["Ti", "4e", 0, 0.3359, 0.25], ["V", "4e", 0, 0.6692, 0.25], ["F", "8f", 0.1275, 0.4949, 0.1596], ["F", "8f", 0.1704, 0.191, 0.1597], ["F", "8f", 0.1913, 0.1818, 0.6567]], "relaxed_in": "r²SCAN+U (U = 1.4 eV on Ti and 1 eV on V)", "starting_structure": "a calculated one from the Alexandria database"}, "ground_state": {"method": "r²SCAN+U", "program": "dft", "energy_above_hull_meV_per_atom": 75, "band_gap_eV": 1.55, "magnetic_order": "antiferromagnetic"}, "notes_on_the_results": {"notes": ["With 2% less and more volume (steps of 0.02 in ln V), and the shape and atoms relaxed, in the same magnetic order, the pressure changes by +0.67 and −0.61 GPa, which is a bulk modulus of 32.1 GPa. Each 1% of volume changes a by 0.14%, b by 0.08% and c by 0.78%, and the angles too.", "The r²SCAN+U gap changes by −8 meV when squeezed and by +8 meV when stretched, so dE/d ln V is 0.41 eV and dE/dP is −12.7 meV per GPa.", "The least direct gap changes by −9 meV when squeezed and by +10 meV when stretched, so its dE/d ln V is 0.48 eV and its dE/dP is −14.8 meV per GPa.", "The integral of the spin density's size, which is 0.45 μB per atom, changes by −0.01% when squeezed and by +0.01% when stretched, so d ln m/d ln V is 0.01.", "A slope of under 1 eV in the volume is within the method's error, so even its sign is unsure.", "The remaining notes are on the crystal's structure and ground state.", "The crystal's relaxation began in space group P-31c with 18 atoms in the primitive cell, and didn't keep that symmetry."]}, "run_times": {"this_property": ["r²SCAN+U relaxation in a fixed cell, 9 runs (36 atoms, 72 k-points, spin-polarised): from 35 s (1 step) to 2.0 min (6 steps) on 16 vCPUs (AMD EPYC), summing to 12 min.", "r²SCAN+U single point with band energies, 3 runs (36 atoms, 72 k-points, bands at 39 k-points, spin-polarised): 57 to 64 s each on 16 vCPUs (AMD EPYC), summing to 3.0 min.", "Together these used 4.0 vCPU-hours."]}}